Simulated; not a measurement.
{"formula": "Zr4GaC2P", "space_group": "P-6m2", "property": "relaxed structure and formation energy", "method": {"name": "r²SCAN", "program": "dft", "known_error": "On alloys and other crystals with few anions or none in our tests, it missed measured formation enthalpies by 0.05 eV per atom and volumes by 1.5% on average. Its competing phases and elements may have used any of our builds. Put on one zero, their energies agreed within 0.13 meV per atom in nine of ten, but about one magnetic run in fifty ended in another state."}, "notes": ["A learned potential took the relaxation's first steps, and DFT finished it. No distortion of lower symmetry was looked for, except any that an order of spins or orbitals brings, so the crystal may be unstable against one.", "The hull is built from a list of measured and predicted phases of these elements, in the same method. Most of those were relaxed by a learned potential and then loosely by DFT, which in a few left the potential's cell as it was.", "In our tests the cohesive energies of 22 transition metals missed by 0.4 eV per atom on average, and a compound carries its elements' errors in proportion.", "The states at the Fermi level are averaged over about 0.1 eV.", "A label such as Zr1 counts that element's sites, in the structure's order.", "Our list of phases has no other structure of this formula, so none was compared."], "values": {"formation_energy_eV_per_atom": -1.026, "energy_above_hull_meV_per_atom": 51, "cohesive_energy_eV_per_atom": 6.55, "band_gap_eV": 0.0, "states_at_fermi_level_per_eV_per_atom": 0.34, "unenhanced_sommerfeld_coefficient_mJ_per_K2_per_mol_of_atoms": 0.81, "density_g_per_cm3": 6.19, "volume_Å3_per_atom": 16.42, "magnetic_order": "none", "dimensions_of_bonding": 3, "is_polar": false, "nearest_neighbours_Å": {"Zr–C": 2.33, "Zr–P": 2.66, "Zr–Ga": 2.95}, "neighbours": {"Zr1": "3 C at 2.36 Å, 3 P at 2.66 Å and 10 Zr (3 at 3.22, 6 at 3.41 and 1 at 3.57 Å) [ZrC₃P₃ octahedron, angles 80 to 94°]", "Zr2": "3 C at 2.33 Å, 3 Ga at 2.95 Å and 9 Zr (3 at 3.22 and 6 at 3.41 Å)", "Ga": "6 Zr at 2.95 Å [distorted trigonal prism]", "C": "6 Zr (3 at 2.33 and 3 at 2.36 Å)", "P": "6 Zr at 2.66 Å"}, "shortest_distances_of_other_pairs_Å": {"Ga–Ga": 3.41}, "lowest_mixture_of_other_formulas": [{"formula": "Zr4GaC3", "space_group": "P6_3/mmc", "share_of_atoms": 0.667, "formation_energy_eV_per_atom": -0.941, "structure_is_from": "OQMD"}, {"formula": "ZrP", "space_group": "P6_3/mmc", "share_of_atoms": 0.167, "formation_energy_eV_per_atom": -1.557, "structure_is_from": "the Materials Project"}, {"formula": "Zr2GaP", "space_group": "Cmcm", "share_of_atoms": 0.167, "formation_energy_eV_per_atom": -1.142, "structure_is_by_analogy": true}], "energy_above_that_mixture_meV_per_atom": 51}, "structure": {"cell": {"a": 3.408, "c": 13.061}, "sites": [["Zr", "2g", 0, 0, 0.3634], ["Zr", "2h", "1/3", "2/3", 0.1684], ["Ga", "1a", 0, 0, 0], ["C", "2i", "2/3", "1/3", 0.2633], ["P", "1d", "1/3", "2/3", 0.5]], "relaxed_in": "r²SCAN", "before_relaxation": {"source": "a calculated one from the Open Quantum Materials Database", "space_group": "P-6m2", "cell": {"a": 3.403, "c": 13.183}, "sites": [["Zr", "2g", 0, 0, 0.3626], ["Zr", "2h", "1/3", "2/3", 0.1691], ["Ga", "1a", 0, 0, 0], ["C", "2i", "2/3", "1/3", 0.263], ["P", "1d", "1/3", "2/3", 0.5]]}}, "notes_on_the_results": {"notes": ["Through its 3 C and 3 P, Zr1 shares a face with 1 Zr, edges with 9 Zr, and corners with 9 Zr (Zr–C/P–Zr 137 to 179°). Through its 3 C, Zr2 shares edges with 3 Zr, and corners with 9 Zr (Zr–C–Zr 94 to 179°). That count leaves out Ga.", "The formation energy is relative to ω-Zr (lower in r²SCAN than its usual form), α-Ga, graphite and black P (measured enthalpies usually start from red P or else from white P, which lies higher).", "No lower state came from starting with parallel spins."]}, "run_times": {"relaxation_and_ground_state": ["The learned potential PET-MAD, first guess at the structure, which DFT may not use (8 atoms): 10 s on 4 vCPUs (Intel Xeon).", "r²SCAN single point, 5 runs (8 atoms): from 7 s (300 k-points, light settings) to 14 s (300 k-points, spin-polarised, light settings) on 4 vCPUs (AMD EPYC), summing to 55 s.", "r²SCAN relaxation (8 atoms, 363 k-points, 5 steps): 18 s on 4 vCPUs (AMD EPYC).", "r²SCAN single point with band energies (8 atoms, 432 k-points, bands at 144 k-points): 21 s on 4 vCPUs (AMD EPYC).", "Together these used 6.9 vCPU-minutes."]}}